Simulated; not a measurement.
{"formula": "LaAgSi", "space_group": "P6_3/mmc", "property": "relaxed structure and formation energy", "method": {"name": "r²SCAN", "program": "dft", "known_error": "On alloys and other crystals with few anions or none in our tests, it missed measured formation enthalpies by 0.05 eV per atom and volumes by 1.5% on average. Its competing phases and elements may have used any of our builds. Put on one zero, their energies agreed within 0.13 meV per atom in nine of ten, but about one magnetic run in fifty ended in another state."}, "notes": ["The hull is built from a list of measured and predicted phases of these elements, in the same method. Most of those were relaxed by a learned potential and then loosely by DFT, which in a few left the potential's cell as it was.", "In our tests the cohesive energies of 22 transition metals missed by 0.4 eV per atom on average, and a compound carries its elements' errors in proportion.", "The states at the Fermi level are averaged over about 0.1 eV.", "The formation energy is relative to double hcp La, fcc Ag and diamond Si."], "structure": {"cell": {"a": 4.47, "c": 8.207}, "sites": [["La", "2a", 0, 0, 0], ["Ag", "2c", "1/3", "2/3", 0.25], ["Si", "2d", "1/3", "2/3", 0.75]], "relaxed_in": "r²SCAN", "before_relaxation": {"source": "a calculated one from the Open Quantum Materials Database", "space_group": "Pnma", "cell": {"a": 7.678, "b": 4.537, "c": 7.855}, "sites": [["La", "4c", 0.0035, 0.25, 0.2112], ["Ag", "4c", 0.1942, 0.25, 0.5785], ["Si", "4c", 0.2815, 0.25, 0.9065]]}}, "values": {"formation_energy_eV_per_atom": -0.622, "energy_above_hull_meV_per_atom": 0, "cohesive_energy_eV_per_atom": 4.45, "band_gap_eV": 0.0, "states_at_fermi_level_per_eV_per_atom": 0.15, "unenhanced_sommerfeld_coefficient_mJ_per_K2_per_mol_of_atoms": 0.35, "density_g_per_cm3": 6.43, "volume_Å3_per_atom": 23.67, "magnetic_order": "none", "dimensions_of_bonding": 3, "is_polar": false, "nearest_neighbours_Å": {"Ag–Si": 2.58, "La–Ag": 3.3}, "neighbours": {"La": "6 Ag at 3.30 Å and 6 Si at 3.30 Å", "Ag": "3 Si at 2.58 Å and 6 La at 3.30 Å", "Si": "3 Ag at 2.58 Å and 6 La at 3.30 Å"}, "lowest_mixture_of_other_formulas": [{"formula": "La3Ag2Si4", "space_group": "C2/m", "share_of_atoms": 0.75, "formation_energy_eV_per_atom": -0.699, "structure_is_from": "Alexandria"}, {"formula": "LaAg2", "space_group": "Imma", "share_of_atoms": 0.25, "formation_energy_eV_per_atom": -0.3, "structure_is_from": "the Materials Project"}], "energy_above_that_mixture_meV_per_atom": -23}, "notes_on_the_results": {"notes": ["DFT reaches this structure both by itself and after a learned potential has taken the relaxation's first steps. No distortion of lower symmetry was looked for, except any that an order of spins or orbitals brings, so the crystal may be unstable against one.", "The crystal's relaxation began in space group Pnma with 12 atoms in the primitive cell, and ended within 0.03 Å of the higher symmetry of space group P6_3/mmc.", "Another structure of this formula, one from the Materials Project in space group P-6m2, lies 42 meV per atom above the crystal.", "The relaxed crystal is itself among the listed phases, one built by analogy with a form of LaAgGe.", "No lower state came from starting with parallel spins.", "Its electrons could fill whole bands, but these overlap the next by at least 0.77 eV."]}, "run_times": {"relaxation_and_ground_state": ["The learned potential PET-MAD, first guess at the structure, which DFT may not use (12 atoms): 9 s on 4 vCPUs (AMD EPYC).", "r²SCAN single point, 10 runs: from 9 s (6 atoms, 320 k-points, light settings) to 44 s (12 atoms, 128 k-points, spin-polarised, light settings) on 4 vCPUs (Intel Xeon), summing to 3.6 min.", "r²SCAN relaxation, 3 runs (12 atoms): from 7 s (144 k-points, 5 steps) to 19 s (320 k-points, 2 steps) on 16 vCPUs, summing to 42 s.", "r²SCAN relaxation, 3 runs: from 14 s (6 atoms, 405 k-points, 2 steps) to 30 s (12 atoms, 54 k-points, 6 steps) on 4 vCPUs (Intel Xeon), summing to 64 s.", "r²SCAN single point with band energies (6 atoms, 405 k-points, bands at 147 k-points): 17 s on 4 vCPUs (Intel Xeon).", "Together these used 32 vCPU-minutes."]}}